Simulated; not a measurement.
{"formula": "ScN", "space_group": "Fm-3m", "property": "point defect", "of": {"defect": "Si on N's site"}, "method": {"name": "HSE06 supercell at one k-point, with the atoms relaxed from where r²SCAN left them after a search in PBEsol, and corrected for its size, with r²SCAN's changes of energy in a larger supercell of 128 atoms", "program": "VASP 6.6.1, with our DFT code for the band gap and the permittivities, our DFT code for the step to the valence-band top, and pydefect 0.10.1 for the correction", "known_error": "Only two deep acceptors' levels were checked, which were 0.06 and 0.13 eV deeper than measured; those tests had no larger supercell and no relaxation in the hybrid. Any check of this hybrid's levels against measurement, here or in the notes, used r²SCAN's step from the supercell's highest filled level to the valence-band top. None was repeated with the hybrid's own step, which is used here. That step is calculated in our DFT code, and is taken to be the same in VASP."}, "notes": ["Each charge's spin was chosen in PBEsol, at a k-point that splits degenerate levels, so a higher one may be the true one. Only the nearest neighbours are listed, so longer bonds may be left out."], "caution": "Some of these results are doubtful; see the notes after them.", "values": {"host_band_gap_eV": 0.92, "stable_charges": [2, 1, 0, -1], "transition_levels": [{"charges": "+2/+1", "above_valence_band_eV": 0.46, "below_conduction_band_eV": 0.46}, {"charges": "+1/0", "above_valence_band_eV": 0.66, "below_conduction_band_eV": 0.26}, {"charges": "0/-1", "above_valence_band_eV": 0.9, "below_conduction_band_eV": 0.01}]}, "structure": {"cell": {"a": 4.498}, "sites": [["Sc", "4a", 0, 0, 0], ["N", "4b", 0.5, 0.5, 0.5]], "relaxed_in": "r²SCAN", "starting_structure": "a measured one from the Crystallography Open Database"}, "ground_state": {"method": "r²SCAN", "program": "our DFT code", "energy_above_hull_meV_per_atom": 0, "magnetic_order": "none"}, "notes_on_the_results": {"notes": ["Charges from +3 to −1 were calculated, in a supercell of 54 atoms whose images lie 9.5 Å apart. There, at one mean-value k-point, away from Γ, VASP relaxed 14 defect structures with PBEsol, and then, with r²SCAN, the best at each charge that the defect held. A relaxation stops, often at its first step in the second functional, once it is predicted to gain under 4 meV more in the first or 8 meV in the second, and that gain is counted. One that runs out of steps may have up to 50 meV left. The size correction (after Kumagai and Oba) uses a static permittivity of 50.", "VASP then relaxed the perfect cell and five of the defect's structures in HSE06, on the same lattice. The perfect cell's atoms hardly moved. The valence-band top is the perfect cell's highest level, moved by HSE06's own step from its k-point to the true top, and the gap of 0.9 eV is HSE06's by our DFT code. The step from the perfect cell's highest filled level to the valence-band top is 0.57 eV, by two HSE06 runs in our DFT code on r²SCAN's structures: the perfect supercell at its one k-point, and the crystal's own cell on a k-mesh. Having only one k-point shifts that level, usually downwards through the exact exchange, and counting the step from it cancels that error.", "With r²SCAN, VASP also relaxed the states that are stable or nearly so in a larger supercell, of 128 atoms whose images lie 12.7 Å apart, and corrected them likewise. That changed their energies by −0.44 eV at +2, −0.22 eV at +1, −0.07 eV at 0 and −0.03 eV at −1. HSE06 wasn't run in that cell, and its energies at those charges are given the same changes. A still larger cell might move a level by up to as much again, either way.", "As the Fermi level rises through the gap, the defect's charge goes from +2 to +1, then 0, then −1. (+2/+1) lies 0.46 eV above the valence-band top and 0.46 eV below the conduction-band bottom. (+1/0) lies 0.66 eV above the valence-band top and 0.26 eV below the conduction-band bottom. (0/−1) lies 0.90 eV above the valence-band top and 0.01 eV below the conduction-band bottom.", "Counting from the valence-band top, the study from r²SCAN's energies, in the same gap, has (+2/+1) at 0.43 eV; (+1/0) at 0.64 eV; (0/−1) at 0.87 eV. Not all of that study's levels are settled.", "At a charge of −1, it has 6 Sc at 2.40 Å, where N had 6 Sc at 2.25 Å. At a charge of 0, with one unpaired electron and 34% of the atoms' spin on one Si, it has 6 Sc at 2.42 Å, where N had 6 Sc at 2.25 Å. At a charge of +1, with two unpaired electrons and 32% of the atoms' spin on one Si, it has 6 Sc at 2.45 Å, where N had 6 Sc at 2.25 Å. At a charge of +2, with three unpaired electrons and 33% of the atoms' spin on one Si, it has 6 Sc at 2.47 Å, where N had 6 Sc at 2.25 Å.", "The defect's own relaxation in HSE06 gained 0.02 eV at +3, 0.01 eV at +2, 0.00 eV at +1, 0.00 eV at 0 and 0.00 eV at −1.", "The charge +1 is stable by only 0.10 eV, which is within this method's error, so it may not be stable at all. The level (0/−1) lies so near the conduction-band bottom that the charge −1 may not be stable.", "The remaining notes are on the crystal's structure and ground state.", "In r²SCAN, a gap as narrow as this crystal's is often half the real one, or less."]}, "run_times": {"this_property": ["Our DFT code, r²SCAN single point (2 atoms, 7×7×7 k-mesh): 4 s on 4 vCPUs (AMD EPYC).", "Our DFT code, HSE06 single point with band energies (2 atoms, 9×9×9 k-mesh, bands at 1 k-point): 7 s on 16 vCPUs (AMD EPYC).", "Our DFT code, r²SCAN single point with band energies (2 atoms, 9×9×9 k-mesh, bands at 4 k-points): 3 s on 4 vCPUs (AMD EPYC).", "Our DFT code, r²SCAN DFPT Γ-point phonons, permittivity and Born charges with their ground state (2 atoms, 10×10×10 k-mesh, 14×14×14 k-mesh for the density and further k-points of its own for the field's response): 13 s on 4 vCPUs (AMD EPYC).", "pydefect, finite-size charge corrections, 23 runs: 1 to 3 s each on 4 vCPUs (AMD EPYC), summing to 46 s.", "Our DFT code, HSE06 single point of the perfect supercell for the step to the valence-band top (54 atoms, 1 k-point): 22 s on 16 vCPUs (Intel Xeon).", "Our DFT code, HSE06 single point with band edges for the step to the valence-band top (2 atoms, 1,100 k-points): 16 s on 16 vCPUs (Intel Xeon).", "Its runs, timed or not, include those on the perfect crystal, and the semilocal search for the defect's structures."]}}